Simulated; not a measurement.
{"formula": "UO2Cl2", "space_group": "Pnma", "property": "point defect", "of": {"defect": "interstitial U"}, "method": {"name": "r²SCAN supercell at one k-point, searched from several starting structures in PBEsol, relaxed in VASP, given its energies by single points in our DFT code, corrected for its size, and set against HSE06's band edges", "program": "VASP 6.6.1 for the supercells' structures, with our DFT code for their energies, our DFT code for the band edges and the permittivity, and pydefect 0.10.1 for the correction", "known_error": "This sort of defect wasn't checked systematically, but donors' levels deeper than 0.1 eV were 0.4 eV from measured ones on average, and anion vacancies' 0.6 eV; formation energies were 0.5 eV off for Schottky and Frenkel pairs, nearly all in halides, and a like calculation of neutral oxygen vacancies was 0.8 eV off. All those tests but the oxygen vacancies' had VASP's energies for the supercells, and not our DFT code's. The cells weren't relaxed again in our DFT code, which would usually change the energies only slightly. A capture's relaxation and emission peak are more sensitive to that."}, "notes": ["Charges from +6 to 0 were calculated, in a supercell of 60 atoms whose images lie 10.3 Å apart. There, at one mean-value k-point, away from Γ, VASP relaxed 31 defect structures with PBEsol, and then, with r²SCAN, the best at each charge that the defect held. A relaxation stops, often at its first step in the second functional, once it is predicted to gain under 4 meV more in the first or 8 meV in the second, and that gain is counted. One that runs out of steps may have up to 50 meV left. The size correction (after Kumagai and Oba) uses a static permittivity of 5.3 to 14.3 by axis.", "The remaining notes are on the crystal's structure and ground state.", "Where empty 5f levels set the gap, that in r²SCAN can be far narrower than a hybrid functional's, and we haven't tested it against measurement.", "With spin–orbit coupling a gap in r²SCAN is usually too narrow, so it needn't be nearer the real one than the gap without."], "structure": {"cell": {"a": 5.792, "b": 8.471, "c": 8.79}, "sites": [["U", "4c", 0.0665, 0.25, 0.0699], ["O", "4c", 0.2999, 0.25, 0.9449], ["O", "4c", 0.3334, 0.25, 0.2908], ["Cl", "8d", 0.1824, 0.558, 0.1256]], "relaxed_in": "r²SCAN", "starting_structure": "a measured one from the Crystallography Open Database"}, "values": {"host_band_gap_eV": 3.43, "stable_charges": [4, 3, 2, 1, 0], "further_charges_may_be_stable": true, "transition_levels": [{"charges": "+4/+3", "above_valence_band_eV": 0.55, "below_conduction_band_eV": 2.88}, {"charges": "+3/+2", "above_valence_band_eV": 1.09, "below_conduction_band_eV": 2.34}, {"charges": "+2/+1", "above_valence_band_eV": 1.84, "below_conduction_band_eV": 1.59}, {"charges": "+1/0", "above_valence_band_eV": 2.2, "below_conduction_band_eV": 1.23}], "formation_energy_with_fermi_level_at_valence_band_top_eV": {"+5": -2.36, "+4": -2.85, "+3": -2.3, "+2": -1.22, "+1": 0.63, "0": 2.83}, "formation_energy_with_fermi_level_in_mid_gap_eV": 2.21, "growth_for_these_energies": {"chemical_potentials_from_elements_at_0_K_eV": {"U": -8.33}, "in_equilibrium_with": ["solid U₂O₃Cl₄ from our own calculations", "solid UO₂Cl (structure by analogy)"]}, "opposite_growth": {"chemical_potentials_from_elements_at_0_K_eV": {"U": -8.48}, "in_equilibrium_with": ["solid UO₂Cl (structure by analogy)", "solid U₁₃O₃₄ from the Materials Project"], "adds_to_formation_energy_eV": 0.15}, "unpaired_electrons": {"+4": 2, "+3": 3, "+2": 4, "+1": 5, "0": 6}, "capture_of_a_carrier": {"charge_before": 1, "captures": "hole", "zero_phonon_line_eV": 1.85, "relaxation_energy_eV": 0.53, "mean_phonon_energy_meV": 45, "huang_rhys_factor": null, "classical_barrier_to_nonradiative_capture_eV": null, "emission_peak_if_radiative_eV": 1.31, "emission_width_at_300_K_eV": 0.43}}, "ground_state": {"method": "r²SCAN", "program": "our DFT code", "energy_above_hull_meV_per_atom": 0, "magnetic_order": "none"}, "notes_on_the_results": {"notes": ["Aligned by the mean electrostatic potential, HSE06's valence-band top lies 0.46 eV below r²SCAN's, and its conduction-band bottom 0.84 eV above r²SCAN's, whose gap is 2.14 eV with the supercell's settings. These values leave out spin–orbit coupling, which narrows the ground state's gap by 0.34 eV. Unless it is said below, a deep level stays put while those edges move, so its depth changes by that edge's shift.", "The formation energies and levels are from single points in our DFT code with r²SCAN, at the same k-point, on the structures that VASP relaxed: the perfect cell's and the defect's at charges of +6, +5, +4, +3, +2, +1 and 0. The elements' energies are our DFT code's too, as the chemical potentials are. The structures, the spins, the orbitals that decide which states count and the relaxation that follows a capture are VASP's. So are r²SCAN's own gap and band edges above, and the energy by which the perfect crystal traps a carrier, which therefore compares only roughly with the energies here.", "At a charge of +4, with two unpaired electrons and 92% of the atoms' spin on one U, it has 4 O at 2.27 to 2.47 Å and 3 Cl at 2.69 to 2.73 Å. At a charge of +3, with three unpaired electrons and 83% of the atoms' spin on two U, it has 4 O at 2.19 to 2.52 Å and 3 Cl at 2.69 to 2.76 Å. At a charge of +2, with four unpaired electrons and 92% of the atoms' spin on three U, it has 4 O at 2.14 to 2.59 Å and 3 Cl at 2.70 to 2.79 Å. At a charge of +1, with five unpaired electrons and 72% of the atoms' spin on three U, it has 4 O at 2.17 to 2.49 Å and 3 Cl at 2.72 to 2.79 Å. At a charge of 0, with six unpaired electrons and 88% of the atoms' spin on five U, it has 4 O at 2.18 to 2.45 Å and 3 Cl at 2.72 to 2.78 Å.", "By these energies the crystal can't form from Cl₂ and O₂ at 1000 K and 1 bar (−1.20 eV for Cl and −1.10 eV for O), so the growth that needs the least of those gases is taken, whether or not it is the best. From its element at 0 K, whatever else that would form, it costs 8.33 eV less.", "At a charge of +1 the defect can capture a hole from the valence-band top, which frees 1.85 eV. The atoms then move, by 2.6 amu^½ Å in mass-weighted distance, and give 0.53 eV to phonons, so the emission peaks at 1.31 eV. Of that relaxation, 0.23 eV is the correction for the cell's size, mostly for the ions' polarisation beyond it. The motion and its forces are only those within the cell. By the forces that set off that motion, the phonons' mean energy is 45 meV. That makes the band 0.36 eV wide at half its height in the cold, and 0.43 eV at 300 K. The classical barrier to capture and the Huang–Rhys factor are too sensitive to the small forces that were left on the initial structure to be given. Any error in HSE06's gap passes into these energies. Stiff modes rule the phonons' mean energy, so a Huang–Rhys factor made from it would be a lower bound. The hole is taken from its band's edge, though by this method it first traps itself in this crystal, by 0.79 eV, which would lower the zero-phonon line by as much. In our tests in GaN, this method's emission peaks were 0.15 to 0.9 eV too low.", "Where U has a partly filled d or f shell, its levels are less sure, since r²SCAN misplaces such a shell. Much of the conduction-band bottom lies on U, whose 5f levels r²SCAN misplaces, so the defect's levels are less sure than usual. No run was made at a negative charge, since the search stops where PBEsol shows no level of the defect's own for more electrons, so such a state isn't ruled out.", "With the Fermi level near enough to the valence-band top its energy may be below zero, and if so it would form until it had pushed the Fermi level back.", "The size correction reaches 6.1 eV, so the energy at a charge of +5, +4, +3 and +2 is less sure. By this method, the last hole at a charge of +4 is bound hardly more deeply, if at all, than one that traps itself in the perfect crystal, which gains 0.79 eV with its self-interaction avoided. So it may belong or pass to the host, and that charge may not be stable. Each charge's spin was chosen at a k-point that splits degenerate levels, and in PBEsol unless another came close there, so a higher one may be the true one. Only its likeliest places were calculated, so a lower one may have been missed. Only the nearest neighbours are listed, so longer bonds may be left out. HSE06 often makes so wide a gap too narrow, by a few tenths of an eV or, in the widest, by over 2 eV, so levels may lie further from one edge or both than is given, and one just inside the true gap may be missed. The edges' error also passes into the formation energies of charged states, and of those with a shallow or localised carrier.", "At one or more charges, the potentials at the distant atoms, on which the correction for the supercell's size is aligned, disagree among themselves. So that correction is unusually uncertain there, and the values that it's likeliest to spoil aren't given."]}, "run_times": {"this_property": ["Our DFT code, r²SCAN single point, 5 runs: from 41 s (20 atoms, 24 k-points) to 14 min (61 atoms, 1 k-point, spin-polarised, charged cell) on 4 vCPUs, summing to 26 min.", "Our DFT code, r²SCAN single point, 4 runs (61 atoms, 1 k-point, spin-polarised): from 6.1 min to 18 min (both of those: charged cell) on 16 vCPUs (Intel Xeon), summing to 51 min.", "Our DFT code, HSE06 single point with band energies (20 atoms, 36 k-points, bands at 3 k-points): 5.5 min on 16 vCPUs (Intel Xeon).", "Our DFT code, r²SCAN single point with band energies (20 atoms, 54 k-points, bands at 4 k-points): 10 s on 4 vCPUs (AMD EPYC).", "Our DFT code, r²SCAN DFPT Γ-point phonons, permittivity and Born charges with their ground state (20 atoms, 54 k-points, 96-point k-mesh for the field's response in a reduced basis): 18 min on 16 vCPUs (Intel Xeon).", "pydefect, finite-size charge corrections, 34 runs: 2 to 3 s each on 4 vCPUs, summing to 79 s.", "Our DFT code, r²SCAN single point, with its SCF unconverged, 3 runs (61 atoms, 1 k-point, spin-polarised): from 10 min (charged cell) to 15 min on 4 vCPUs (Intel Xeon), summing to 39 min.", "Its runs, timed or not, include those on the perfect crystal, and any on an element, but not those behind its hull of competing phases."]}}